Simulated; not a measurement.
{"formula": "Fe5Pt", "space_group": "Cmmm", "property": "magnetic ground state among collinear orders", "method": {"name": "r²SCAN", "program": "dft", "known_error": "On metals of V to Ni other than oxides and halides in our tests, it told rightly whether a magnet has a net moment or is an antiferromagnet in 82 of 96, made strong magnets' net moments 14% too large on average, and gave moments to 13 of 22 that have no magnetic order. Its competing phases and elements may have used one too. Put on one zero, their energies agreed within 0.13 meV per atom in nine of ten, but about one magnetic run in fifty ended in another state."}, "notes": ["The moments are spins alone, and a site's is that within a sphere whose radius is about 0.4 of its atom's shortest bond.", "A label such as Fe1 counts that element's sites, in the structure's order.", "The values with spin–orbit coupling rest on a further run, with no atom moved and the spins started along c. All the others leave it out.", "Moments that are too large can reverse the polarisation's sign, as they do in iron.", "In our tests r²SCAN made most magnetic metals' net moments too large, a few by over half. A weak moment can be several times too large, and even a large one may not be real."], "caution": "Some of these results are doubtful; see the notes after them.", "values": {"magnetic_order": "ferromagnetic", "kind_of_order_is_decided_in_this_method": true, "net_moment_μB_per_formula_unit": 14.63, "magnetisation_T": 2.27, "site_moments_μB": {"Fe1": 2.87, "Fe2": 2.98, "Fe3": 2.95, "Pt": 0.58}, "spin_polarisation_at_fermi_level_percent": -31, "with_spin_orbit": {"sizes_of_spin_moments_μB": {"Fe": 2.95, "Pt": 0.57}, "net_spin_moment_μB_per_formula_unit": 14.67}, "without_it_on_the_same_k_points": {"sizes_of_spin_moments_μB": {"Fe": {"from": 2.88, "to": 2.99}, "Pt": 0.58}, "net_spin_moment_μB_per_formula_unit": 14.7}, "list_of_orders": [{"order": "parallel spins", "energy_meV_per_magnetic_atom": 0}, {"order": "spins opposed in half of the Fe2–Fe2 pairs at 2.48 Å, none of the Fe2–Fe3 pairs at 2.49 Å, half of the Fe3–Fe3 pairs at 2.50 Å and none of the Fe1–Fe3 pairs at 2.55 Å", "energy_meV_per_magnetic_atom": 213}, {"order": "spins opposed in none of the Fe2–Fe2 pairs at 2.48 Å, half of the Fe2–Fe3 pairs at 2.49 Å, none of the Fe3–Fe3 pairs at 2.50 Å and half of the Fe1–Fe3 pairs at 2.55 Å", "energy_meV_per_magnetic_atom": 215}, {"order": "spins opposed in all of the Fe2–Fe2 pairs at 2.48 Å, none of the Fe2–Fe3 pairs at 2.49 Å, all of the Fe3–Fe3 pairs at 2.50 Å and half of the Fe1–Fe3 pairs at 2.55 Å", "energy_meV_per_magnetic_atom": 332}]}, "structure": {"cell": {"a": 4.123, "b": 8.865, "c": 4.116}, "sites": [["Fe", "2a", 0, 0, 0], ["Fe", "4i", 0, 0.3279, 0], ["Fe", "4j", 0, 0.17, 0.5], ["Pt", "2c", 0.5, 0, 0.5]], "relaxed_in": "r²SCAN", "starting_structure": "a calculated one from the Alexandria database"}, "ground_state": {"method": "r²SCAN", "program": "dft", "energy_above_hull_meV_per_atom": 0}, "notes_on_the_results": {"notes": ["By their coarse meshes of k-points, the list's energies can be several meV off.", "The polarisation is averaged over about 0.1 eV, and is negative since it favours the minority spin.", "This is the lowest state found from 28 collinear starts. The list's distances and energies, per Fe, are from rougher runs with fewer k-points, on the structure relaxed from parallel spins. With the two compared states relaxed and with the full k-points, the best other state lies 192 meV per Fe higher. The list leaves out further states, from +237 up."]}}